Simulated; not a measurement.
{"formula": "AgInS2", "space_group": "I-42d", "property": "relaxed structure and ground state", "method": {"name": "LAK", "program": "VASP 6.6.1", "in_general": "The crystal is relaxed with density functional theory in VASP, a plane-wave PAW code, using LAK, a meta-GGA functional, with spin. DFT starts from a learned potential's guess (PET-MAD or PET-OMat) where that lies near the starting structure, and from the starting structure too where the guess goes far. A few collinear magnetic orders are tried wherever a moment survives, and the relaxation keeps the starting symmetry unless such an order lowers it. All this is at 0 K, for perfectly ordered crystals, without zero-point energy, spin–orbit coupling, a Hubbard U or long-range dispersion forces. VASP gives the energies, forces and stresses, and our own optimiser moves the atoms and the cell, with the stress corrected for the finite cutoff."}, "structure": {"cell": {"a": 6.03, "c": 11.447}, "sites": [["Ag", "4a", 0, 0, 0], ["In", "4b", 0, 0, 0.5], ["S", "8d", 0.2695, 0.25, 0.125]], "relaxed_in": "LAK", "starting_structure": "a measured one from the Crystallography Open Database", "before_relaxation": {"space_group": "I-42d", "cell": {"a": 5.876, "c": 11.198}, "sites": [["Ag", "4a", 0, 0, 0], ["In", "4b", 0, 0, 0.5], ["S", "8d", 0.2639, 0.25, 0.125]]}}, "values": {"volume_Å3_per_atom": 26.02, "density_g_per_cm3": 4.58, "formation_energy_eV_per_atom": -0.707, "band_gap_eV": 1.17, "least_direct_gap_eV": 1.17, "magnetic_order": "none"}, "measured": ["Measured at an unlisted temperature: a = 5.876 Å and c = 11.198 Å (Vaipolin et al., Crystal Research and Technology, 1988; COD 1509402). The relaxed volume is 7.7% larger. In the measured cell, the relaxed fractional coordinates put every atom within 0.04 Å of its measured place."], "notes_on_the_results": {"notes": ["Relaxed AgInS₂: space group I-42d, 8 atoms in the primitive cell, 26.02 Å³ per atom, 4.58 g/cm³", "Neighbours: Ag has 4 S at 2.64 Å [AgS₄ tetrahedron, angles 107 to 114°]. In has 4 S at 2.50 Å [InS₄ tetrahedron]. S has 2 In at 2.50 Å and 2 Ag at 2.64 Å.", "Formation energy: −0.707 eV per atom, from fcc Ag (space group Fm-3m), tetragonal In (space group I4/mmm) and orthorhombic S₈ (space group Fddd).", "Magnetism: no moments survive from a start with parallel spins.", "Band gap (LAK): 1.17 eV, direct, at Γ."]}, "run_times": {"this_calculation": ["VASP, LAK single point, 2 runs (8 atoms): 2.2 min (3×3×3 k-mesh, spin-polarised, light settings) and 3.6 min (5×5×5 k-mesh) on 4 vCPUs (Intel Xeon).", "The learned potential PET-OMat, finite-difference Hessian to precondition DFT's relaxation (8 atoms): 11 s on 4 vCPUs (AMD EPYC).", "VASP, LAK relaxation (8 atoms, 3×3×3 k-mesh, 4 steps): 4.6 min on 4 vCPUs (Intel Xeon).", "VASP, LAK single point with band energies (8 atoms, 75 k-points, bands at 52 k-points): 7.8 min on 4 vCPUs (Intel Xeon).", "Together these used 74 vCPU-minutes."]}}